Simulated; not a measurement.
{"formula": "Ti2MnCoPt2Ga2", "space_group": "P-4m2", "property": "optical response and colour of a metal", "method": {"name": "r²SCAN", "program": "dft", "known_error": "In our tests on 21 metals, its reflectance near 633 nm missed the measured one by 4 percentage points in the median, but by 19 to 28 in copper, TiN and AuAl₂, and in an earlier test by 38 in VN."}, "notes": ["The spectrum is that of independent particles, without local fields or spin–orbit coupling. The free electrons' damping isn't calculated, but taken as 0.1 eV. The transitions between bands are smeared by 0.1 eV, and their lifetimes, which would smooth peaks and dips, are left out.", "A reflectance is a flat surface's at normal incidence, and the colour is that of its mirror reflection in daylight. They and ε are means over polarisations. The film is free-standing and has that mean ε, and the sunlight is AM1.5G. The sphere is far smaller than the wavelength, and a value for a range is a mean over photon energy. The dip is the lowest clear local minimum from 390 to 750 nm, and its place is only rough.", "These are the figures of the magnetic order that is given, and can change much with that order. The plasma energy and colour can be far off if the moments are false.", "The lowest plasmon is taken as the first energy at which ε₁ rises through zero with an ε₂ under 2, or under 5 if that zero is sharp. The strongest peak of energy loss can lie far higher. Over 8 eV ε₁ often grazes zero, so the plasmon can be many eV wide, and another zero could have counted. Its energy hasn't been tested against measurement.", "The remaining notes are on the crystal's structure and ground state.", "r²SCAN puts the magnetic metals Cr, Fe and Co too low in energy beside many of their compounds, so one that has been made can seem unstable, most of all where that element is among its competing phases.", "r²SCAN can give a metal moments that are too large, or that the real one lacks, and can choose the wrong order."], "caution": "The crystal's structure or ground state is in some doubt; see the notes after the results.", "values": {"unscreened_plasma_energy_of_free_electrons_eV": 2.78, "polarisation_of_plasmon_and_onset": "none, as they are those of the mean ε", "lowest_plasmon_eV": 15.19, "interband_onset_eV": null, "reflectance_percent": {"450 nm": 49, "550 nm": 50, "633 nm": 48, "650 nm": 48}, "permittivity_at_633_nm": {"ε1": 10, "ε2": 19}, "dip_in_reflectance": {"wavelength_nm": 620, "reflectance_percent": 47}, "interband_ε2": {"0.5 eV": 27, "0.75 eV": 15, "1 eV": 23, "1.25 eV": 21, "1.5 eV": 23, "2 eV": 19, "3 eV": 18, "5 eV": 11}, "colour_CIELAB": {"L*": 76, "a*": -3, "b*": 0, "C*": 3}, "sunlight_absorbed_by_an_opaque_piece_percent": 50, "daylight_through_a_10_nm_film_percent": 21, "width_of_hyperbolic_range_eV": 0.0, "absorption_of_a_small_sphere_in_water_um2_per_um3": {"400 to 700 nm": 10, "700 to 1350 nm": 4.3}, "mean_interband_ε2_from_800_to_2500_nm": 20}, "structure": {"cell": {"a": 4.298, "c": 6.208}, "sites": [["Ti", "2g", 0, 0.5, 0.255], ["Mn", "1a", 0, 0, 0], ["Co", "1c", 0.5, 0.5, 0.5], ["Pt", "1b", 0.5, 0.5, 0], ["Pt", "1d", 0, 0, 0.5], ["Ga", "2g", 0, 0.5, 0.7462]], "relaxed_in": "r²SCAN", "starting_structure": "a calculated one from the Open Quantum Materials Database"}, "ground_state": {"method": "r²SCAN", "program": "dft", "energy_above_hull_meV_per_atom": 94, "magnetic_order": "ferrimagnetic", "kind_of_order_is_decided_in_this_method": false}, "notes_on_the_results": {"notes": ["The free electrons' plasma energy is 2.78 eV (2.8 across c and 2.7 along c). The mean ε₁ first rises through zero at 0.68 eV, but with an ε₂ of 18 that is too damped to count as a plasmon. The lowest zero that is sharp, or has little loss, is the plasmon at 15.19 eV.", "Up to 8 eV, the mean ε₂ of the transitions between bands has a local peak of 23 at 1.4 eV. It is already over 1 at 0.3 eV, the lowest energy that is looked at, so no onset is given. A clear window, in which it stays under 1 just above the plasmon, is looked for only where the plasmon lies under 5 eV.", "The absorption of a small sphere of it in water has no strong, clear peak between 0.5 and 5 eV, but rises to 48 μm² per μm³ by 5 eV. The sphere's plasmon needs ε₁ near −3.5 and a small ε₂.", "From 3.72 eV to 3.83 eV, ε₁ is negative for one polarisation and positive for another. But to count as hyperbolic it has to be larger in size than ε₂ in both, and no such range is 0.05 eV wide. Within that stretch it comes nearest at 3.76 eV, where ε is 1.6 + 15i across c and −0.33 + 16i along c.", "The remaining notes are on the crystal's structure and ground state.", "The magnetic order is undecided, since the lowest states are too close to rank with confidence."]}, "run_times": {"this_property": ["r²SCAN single point with independent-particle optics (8 atoms, 720 k-points, 180-point k-mesh for the optics, 128 bands, k·p interpolation between the k-points, spin-polarised): 2.4 min on 4 vCPUs (AMD EPYC)."]}}